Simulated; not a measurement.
{"formula": "KAgZrTe3", "space_group": "P2_1/m", "property": "electric field gradients and quadrupole couplings", "method": {"name": "r²SCAN+rVV10", "program": "dft", "known_error": "In our tests on 74 crystals, 83 quadrupole couplings of various elements lay typically 10% from the measured ones, and within 25% four times in five, though small ones can be far off."}, "notes": ["The gradients are for atoms at rest. Vzz is the tensor's principal value of largest size. A coupling is the size of eQVzz/h, for the isotope's tabulated quadrupole moment Q (Stone, IAEA, INDC(NDS)-0833, 2021). A site's number counts its element's sites in the structure's order.", "Spin–orbit coupling is left out, which can move the gradients at and beside Te. In our tests it moved some heavy elements' by next to nothing, and Bi's in Bi₂Se₃ by over half.", "The remaining notes are on the crystal's structure and ground state.", "The ground state's two gaps alone don't show whether spin–orbit coupling has inverted the bands.", "r²SCAN+rVV10 puts Cu's and Ag's filled d levels too high, so such a compound's gap is typically 0.6 to 1.1 eV too narrow, and can close.", "With spin–orbit coupling a gap in r²SCAN+rVV10 is usually too narrow, unless the bands are inverted, so it needn't be nearer the real one than the gap without."], "caution": "Some of these results are doubtful; see the notes after them.", "structure": {"cell": {"a": 8.611, "b": 4.209, "c": 10.765, "beta": 109.82}, "sites": [["K", "2e", 0.2405, 0.25, 0.2052], ["Ag", "2e", 0.4255, 0.25, 0.8999], ["Zr", "2e", 0.803, 0.25, 0.3317], ["Te", "2e", 0.4184, 0.25, 0.6407], ["Te", "2e", 0.7739, 0.25, 0.0603], ["Te", "2e", 0.9424, 0.25, 0.6268]], "relaxed_in": "r²SCAN+rVV10", "starting_structure": "a calculated one, made by putting other elements into a structure from the Materials Project or the Crystallography Open Database and relaxing it with the learned potential PET-OMat"}, "values": {"sites": {"K": {"Vzz_1e21_V_per_m2": 0.53, "asymmetry": 0.84, "Vzz_axis": "at 89° to its shortest bond (to Te)", "isotope": "39K", "quadrupole_coupling_size_MHz": 0.775, "highest_NQR_line_MHz": 0.43}, "Ag": {"Vzz_1e21_V_per_m2": -0.94, "asymmetry": 0.97}, "Zr": {"Vzz_1e21_V_per_m2": -4.18, "asymmetry": 0.21, "isotope": "91Zr", "quadrupole_coupling_size_MHz": 17.8, "highest_NQR_line_MHz": 5.29}, "Te1": {"Vzz_1e21_V_per_m2": 16.9, "asymmetry": 0.43}, "Te2": {"Vzz_1e21_V_per_m2": 18.4, "asymmetry": 0.67}, "Te3": {"Vzz_1e21_V_per_m2": -6.89, "asymmetry": 0.47}}}, "ground_state": {"method": "r²SCAN+rVV10", "program": "dft", "energy_above_hull_meV_per_atom": 0, "magnetic_order": "none"}, "notes_on_the_results": {"notes": ["Where the asymmetry is near 1, Vzz's sign and axis say little."]}, "run_times": {"this_property": ["r²SCAN+rVV10 single point with electric field gradients (12 atoms, 120 k-points): 8 s on 16 vCPUs (AMD EPYC)."]}}